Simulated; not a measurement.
{"formula": "LaS2", "space_group": "Pnma", "property": "orbital make-up of the electronic states", "method": {"name": "r²SCAN, with Löwdin's projections of the states", "program": "our DFT code", "known_error": "In our tests on 61 crystals, our DFT code and VASP agreed within 0.05 eV on a centre and 1 point on a share nine times in ten, but another choice of orbitals often changes a share by 10 to 60% of itself, and typically moves a centre by 0.1 eV, or by 0.3 for an early metal's d and 0.7 for a metal's p."}, "notes": ["Our DFT code projects the states on free atoms' orbitals, made orthogonal by Löwdin's method, and our own script averages over energy, so counts and shares are approximate.", "A shell's centre is the mean energy of the middle 80% of its filled states, over all its element's atoms, and its marks are the means around their 10% and 90% points. Its count includes its share of the bonds, so a formally empty shell has one too.", "Energies are from the valence-band top, and states are counted down to −12 eV, or −17 for La 5d and S 3p. A shell may have gaps between its marks, so its centre is a mean and needn't be a level. Weight in a distant band can pull a mark far out, and the centre too.", "The shares of the highest filled and the lowest empty state are means over any states that are degenerate with them. Those within 0.3 eV can differ, since a flatter band nearby can outweigh that state.", "The rest of the states lies in shells that aren't named, such as most elements' outer s, or in no orbital, as between the atoms. Most metals' empty p shells aren't projected on, so their neighbours' counts and shares take in part of that weight.", "The d shell of La is wide enough to take in part of the neighbours' states, so its weight in the filled states can be too high.", "The f shell of La is empty in the free atom, so its count is mixed in from other states, and its weight in the filled states depends much on the projection.", "r²SCAN puts the empty f levels of La too low, so their share of the lowest empty states can be too high."], "values": {"filled_shells": {"La 5d": {"electrons_per_atom": 1.8, "centre_eV": null, "lower_mark_eV": null, "upper_mark_eV": -1.5}, "La 4f": {"electrons_per_atom": 0.2, "centre_eV": -1.86, "lower_mark_eV": -5.3, "upper_mark_eV": -0.8}, "S 3p": {"electrons_per_atom": 4.5, "centre_eV": -2.65, "lower_mark_eV": -5.3, "upper_mark_eV": -1.1}}, "shares_within_0.3_eV_of_the_valence_band_top_percent": {"S 3p": 88, "La 5d": 4, "La 4f": 4, "the rest": 4}, "shares_within_0.3_eV_of_the_conduction_band_bottom_percent": {"La 5d": 84, "La 4f": 6, "S 3p": 3, "the rest": 7}, "shares_of_the_highest_filled_state_percent": {"S 3p": 88, "La 4f": 4, "La 5d": 4, "the rest": 4}, "shares_of_the_lowest_empty_state_percent": {"La 5d": 88, "La 4f": 4, "S 3p": 1, "the rest": 7}}, "structure": {"cell": {"a": 8.183, "b": 16.423, "c": 4.165}, "sites": [["La", "8d", 0.13, 0.1117, 0.216], ["S", "4c", 0.0995, 0.25, 0.6592], ["S", "4c", 0.3939, 0.25, 0.143], ["S", "8d", 0.1255, 0.5672, 0.2378]], "relaxed_in": "r²SCAN", "starting_structure": "a measured one from the Crystallography Open Database"}, "ground_state": {"method": "r²SCAN", "program": "our DFT code", "energy_above_hull_meV_per_atom": 0, "magnetic_order": "none"}, "notes_on_the_results": {"notes": ["Part of La 5d lies far down, among the s bands, which pull its lower mark down to −12.0 eV, and can pull its centre too, which comes out at −3.79 eV, so neither is given as a value.", "The remaining notes are on the crystal's structure and ground state.", "At its size, the gap in r²SCAN is typically 20 to 40% too narrow, by our tests, and can be under half the real one."]}, "run_times": {"this_property": ["Our DFT code, r²SCAN single point with density of states (24 atoms, 84 k-points, 364-point k-mesh for the density of states): 44 s on 16 vCPUs (AMD EPYC)."]}}